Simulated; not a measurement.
{"material": "Pnma PdSi(011) on Pnnm Ti₂Se(010)", "family": "joints between two conductors", "design": {"substrate": "Ti2Se", "film": "PdSi", "fit": 1}, "method": "One abrupt interface between two stoichiometric slabs in vacuum, at 0 K, with the film strained to the substrate. Indices are on the axes of each space group's standard setting. Each crystal was relaxed beforehand in r²SCAN+rVV10 in VASP. The learned potential PET-MAD ranked its faces and endings, and with D3 chose the arrangement, and but for magnetic metals and some other magnets set the film's thinning and inner displacements and each slab's far face, which DFT holds as they are. r²SCAN+rVV10 in our DFT code (PAW, 480 eV, dipole correction) relaxed up to 6 Å on each side of the interface, and the same atoms of each slab alone, for up to three pairs of endings. The values are those of the pair with the highest work of separation less the cost of its two cuts, which is the potential's less what the bare slabs gain in DFT.", "check_against_measurements": {"summary": "The works were compared with published values for 30 pairs. The 6 pairs of solid elements, whose values rest on estimated surface energies, were 0.27 J/m² off (root mean square), but the 24 of a metal on a carbide, nitride or boride, mostly measured as liquid drops and then raised by 28% (the median by which the solid metals' calculated surface energies exceed their liquids' measured surface tensions), were 1.3 J/m² too high on average, and their differences hardly beat predicting none (1.15 against 1.26 J/m²). The work functions of 41 faces, nearly all of elements, were 0.31 eV off, and 0.11 eV too low on average. Works between other compounds, and the distance, are unchecked. About a fifth of the library was added after this comparison: most of its magnets, ordered alloys and semimetals, every crystal of over 24 atoms, and those with Pr, Nd or a noble gas.", "properties": {"work of separation": {"bar": "missed, with an error in a change of 1.18 J/m², against a bar of 0.45 and 1.44 for predicting no change", "least_change_taken_as_resolved": "1.45 J/m²"}, "contact potential": {"bar": "missed, with an error in a change of 0.41 eV, against a bar of 0.30 and 0.82 for predicting no change", "least_change_taken_as_resolved": "0.45 eV"}}}, "warnings": ["Only those faces of Ti₂Se that have small cells were tried, so it may have one of lower energy.", "Nothing tests how far the two crystals would react in time, or whether this interface could be grown. Other faces, endings or oxygen contents can give very different values."], "substrate": {"formula": "Ti2Se", "space_group": "Pnnm", "lattice_lengths_A": [11.706, 14.487, 3.431], "face": "(010)", "cells_in_the_ending": 1, "outer_planes_before_relaxing": "TiSe, Ti at 0.5 Å, Ti at 0.8 Å, TiSe at 1.3 Å", "on_the_relaxed_bare_face": "each element's outermost atom lies at a depth of 0.0 Å for Se and 0.2 Å for Ti", "bare_work_function_eV": 3.73}, "film": {"formula": "PdSi", "space_group": "Pnma", "lattice_lengths_A": [5.599, 3.411, 6.148], "face": "(011)", "cells_in_the_ending": 1, "outer_planes_before_relaxing": "Si₂, Pd₂ at 0.8 Å, Pd₂ at 1.1 Å, Si₂ at 1.9 Å", "on_the_relaxed_bare_face": "each element's outermost atom lies at a depth of 0.0 Å for Si and 0.8 Å for Pd", "note": "The lattice lengths are the unstrained crystal's, and the bare levels the strained film's.", "bare_work_function_eV": 4.82}, "fit": "2 cells of PdSi(011) on 2 of Ti₂Se(010), with [01-1] along [001], in 80.3 Å² and 136 atoms; the film is strained by +4.5% and −2.4% in the plane and −1.2% along its normal", "values": {"work_of_separation_J_per_m2": 2.88, "shortest_distance_across_A": 2.47, "contact_potential_eV": 1.09}, "standard_errors": {}, "definitions": {"work_of_separation_J_per_m2": "The energy to part the interface into two relaxed slabs, with the film still strained.", "shortest_distance_across_A": "The shortest distance between an atom of the substrate and one of the film.", "contact_potential_eV": "The film's work function less the substrate's, on the bare faces that join."}, "search": ["the learned potential PET-MAD, with D3's dispersion, relaxed 48 placings of 3 pairs of endings, and has a work of separation of 3.03 J/m² for this one", "Ti₂Se ends, before relaxing and in one cell of its face, in TiSe, Ti at 0.5 Å, Ti at 0.8 Å, TiSe at 1.3 Å", "PdSi ends, before relaxing and in one cell of its face, in Si₂, Pd₂ at 0.8 Å, Pd₂ at 1.1 Å, Si₂ at 1.9 Å"], "other_endings": ["in the same DFT with Ti₂Se ending in Se, Ti at 0.6 Å, Ti₂Se at 1.0 Å, Ti at 1.9 Å, which ranks 0.60 J/m² behind: contact potential +0.77 eV and work of separation 2.29 J/m², with a bare work function of 4.05 eV for Ti₂Se and Si–Ti nearest across (its joined cell's furthest atom, of Si, moved 0.29 Å)"], "bonding": "shortest distance across 2.47 Å (Si–Ti, the film's atom first); contacts within 1.17 times their covalent radii and 0.7 Å of both atoms' shortest: Si–Ti 14.9 per nm² at 2.47–2.87 Å, Pd–Ti 6.2 per nm² at 2.61–3.19 Å, Pd–Se 2.5 per nm² at 2.73 Å", "structure": {"cell_A": [[6.862, 0.0, 0.0], [0.0, 11.706, 0.0], [0.0, 0.0, 38.4]], "symbols": "Se Ti Se Ti Ti Ti Ti Ti Ti Se Ti Se Ti Se Ti Ti Se Ti Se Ti Se Ti Ti Ti Ti Ti Ti Se Ti Se Ti Se Ti Ti Se Ti Se Ti Se Ti Ti Ti Ti Ti Ti Se Ti Se Ti Se Ti Ti Se Ti Se Ti Se Ti Ti Ti Ti Ti Ti Se Ti Se Ti Se Ti Ti Se Ti Si Si Pd Pd Pd Pd Si Si Si Si Pd Pd Pd Pd Si Si Si Si Pd Pd Pd Pd Si Si Si Si Pd Pd Pd Pd Si Si Si Si Pd Pd Pd Pd Si Si Si Si Pd Pd Pd Pd Si Si Si Si Pd Pd Pd Pd Si Si Si Si Pd Pd Pd Pd Si Si", "substrate_atoms": 72, "positions_from_the_learned_potential_A": [[6.86, 9.59, 6.55], [6.86, 0.25, 7.46], [0.0, 2.91, 7.42], [1.71, 4.91, 7.62], [6.86, 7.25, 7.66], [1.72, 9.98, 8.46], [1.72, 1.71, 9.03], [0.0, 4.5, 9.75], [1.72, 6.84, 9.76], [0.0, 8.7, 9.97], [6.86, 11.37, 10.28], [0.0, 2.2, 10.9], [1.72, 9.48, 11.67], [1.71, 5.07, 11.67], [0.0, 6.93, 12.13], [1.72, 1.07, 12.47], [0.0, 10.91, 12.94], [0.0, 3.65, 12.95], [1.72, 8.04, 13.75], [1.72, 5.51, 14.35], [1.72, 2.87, 14.68], [0.0, 1.0, 14.82], [1.72, 10.36, 14.85], [6.86, 7.58, 15.64], [6.86, 4.17, 16.15], [1.73, 1.3, 16.99], [0.0, 10.71, 17.04], [1.73, 8.86, 17.17], [1.7, 6.2, 17.39], [1.68, 3.63, 18.01], [6.85, 8.17, 18.93], [0.04, 0.73, 18.97], [1.74, 10.54, 19.37], [6.85, 4.8, 19.53], [1.68, 6.64, 19.99], [1.79, 2.26, 20.14], [3.43, 9.59, 6.55], [3.43, 0.25, 7.46], [3.43, 2.91, 7.42], [5.14, 4.91, 7.62], [3.43, 7.25, 7.66], [5.15, 9.98, 8.46], [5.15, 1.71, 9.03], [3.43, 4.5, 9.75], [5.15, 6.84, 9.76], [3.43, 8.7, 9.97], [3.43, 11.37, 10.28], [3.43, 2.2, 10.9], [5.15, 9.48, 11.67], [5.15, 5.07, 11.67], [3.43, 6.93, 12.13], [5.15, 1.07, 12.47], [3.43, 10.91, 12.94], [3.43, 3.65, 12.95], [5.15, 8.04, 13.75], [5.15, 5.51, 14.35], [5.15, 2.87, 14.68], [3.43, 1.0, 14.82], [5.15, 10.36, 14.85], [3.43, 7.59, 15.63], [3.42, 4.18, 16.15], [5.16, 1.32, 16.99], [3.44, 10.72, 17.04], [5.14, 8.86, 17.17], [5.14, 6.22, 17.37], [5.15, 3.68, 17.98], [3.44, 8.23, 19.06], [3.47, 0.73, 18.97], [5.19, 10.52, 19.42], [3.39, 4.9, 19.32], [5.14, 6.58, 19.98], [5.19, 2.29, 20.02], [5.91, 0.34, 31.85], [2.49, 1.26, 31.85], [1.13, 11.06, 31.14], [4.56, 8.1, 31.14], [3.88, 11.13, 30.84], [0.46, 2.17, 30.85], [5.93, 9.97, 30.29], [2.5, 9.18, 30.29], [0.47, 0.38, 29.09], [3.9, 1.22, 29.09], [2.53, 11.01, 28.34], [5.96, 8.15, 28.34], [5.33, 11.03, 28.07], [1.91, 2.27, 28.06], [0.52, 10.01, 27.28], [3.95, 9.14, 27.28], [1.99, 0.35, 26.22], [5.44, 1.19, 26.24], [4.05, 10.99, 25.46], [0.6, 8.13, 25.44], [6.86, 11.01, 25.07], [3.46, 2.22, 25.17], [2.05, 9.97, 24.34], [5.46, 9.15, 24.29], [3.46, 0.27, 23.27], [0.03, 1.11, 23.29], [5.5, 11.0, 22.4], [2.15, 8.22, 22.57], [1.47, 11.09, 22.25], [4.82, 2.14, 22.6], [3.47, 9.98, 21.3], [0.15, 9.32, 21.28], [5.91, 6.19, 31.85], [2.49, 7.12, 31.85], [1.13, 5.21, 31.14], [4.56, 2.24, 31.14], [3.88, 5.28, 30.84], [0.46, 8.02, 30.85], [5.93, 4.12, 30.29], [2.5, 3.33, 30.29], [0.47, 6.23, 29.09], [3.9, 7.07, 29.09], [2.53, 5.16, 28.34], [5.96, 2.3, 28.34], [5.33, 5.18, 28.07], [1.91, 8.13, 28.06], [0.52, 4.16, 27.28], [3.95, 3.29, 27.28], [1.98, 6.26, 26.24], [5.41, 7.12, 26.23], [4.04, 5.22, 25.5], [0.65, 2.25, 25.46], [6.84, 5.27, 25.2], [3.41, 8.1, 25.15], [2.05, 4.18, 24.42], [5.5, 3.37, 24.53], [3.53, 6.26, 23.28], [0.1, 7.1, 23.24], [5.59, 5.09, 22.67], [2.04, 2.26, 22.77], [1.54, 5.15, 22.26], [4.95, 8.15, 22.18], [3.58, 3.91, 21.58], [0.02, 3.25, 21.67]], "relaxed_positions_A": [[6.86, 9.59, 6.55], [6.86, 0.25, 7.46], [0.0, 2.91, 7.42], [1.71, 4.91, 7.62], [6.86, 7.25, 7.66], [1.72, 9.98, 8.46], [1.72, 1.71, 9.03], [0.0, 4.5, 9.75], [1.72, 6.84, 9.76], [0.0, 8.7, 9.97], [6.86, 11.37, 10.28], [0.0, 2.2, 10.9], [1.72, 9.48, 11.67], [1.71, 5.07, 11.67], [0.0, 6.93, 12.13], [1.72, 1.07, 12.47], [0.0, 10.91, 12.94], [0.0, 3.65, 12.95], [1.72, 8.04, 13.75], [1.72, 5.51, 14.35], [1.72, 2.87, 14.68], [0.0, 1.0, 14.82], [1.72, 10.36, 14.85], [6.86, 7.6, 15.65], [6.87, 4.14, 16.16], [1.74, 1.28, 16.99], [0.01, 10.72, 17.07], [1.73, 8.84, 17.21], [1.7, 6.19, 17.41], [1.69, 3.62, 18.02], [6.84, 8.17, 18.96], [0.03, 0.75, 18.98], [1.74, 10.52, 19.42], [6.87, 4.83, 19.55], [1.69, 6.65, 20.04], [1.79, 2.29, 20.17], [3.43, 9.59, 6.55], [3.43, 0.25, 7.46], [3.43, 2.91, 7.42], [5.14, 4.91, 7.62], [3.43, 7.25, 7.66], [5.15, 9.98, 8.46], [5.15, 1.71, 9.03], [3.43, 4.5, 9.75], [5.15, 6.84, 9.76], [3.43, 8.7, 9.97], [3.43, 11.37, 10.28], [3.43, 2.2, 10.9], [5.15, 9.48, 11.67], [5.15, 5.07, 11.67], [3.43, 6.93, 12.13], [5.15, 1.07, 12.47], [3.43, 10.91, 12.94], [3.43, 3.65, 12.95], [5.15, 8.04, 13.75], [5.15, 5.51, 14.35], [5.15, 2.87, 14.68], [3.43, 1.0, 14.82], [5.15, 10.36, 14.85], [3.43, 7.6, 15.64], [3.42, 4.15, 16.16], [5.16, 1.3, 16.99], [3.44, 10.72, 17.08], [5.14, 8.86, 17.19], [5.15, 6.21, 17.39], [5.16, 3.66, 18.0], [3.46, 8.22, 19.08], [3.47, 0.75, 18.99], [5.19, 10.51, 19.48], [3.39, 4.92, 19.35], [5.14, 6.57, 20.03], [5.19, 2.3, 20.07], [5.84, 0.33, 31.96], [2.41, 1.26, 31.96], [1.06, 11.05, 31.25], [4.49, 8.09, 31.24], [3.81, 11.12, 30.95], [0.38, 2.16, 30.95], [5.86, 9.97, 30.4], [2.43, 9.18, 30.4], [0.39, 0.37, 29.2], [3.83, 1.21, 29.2], [2.46, 11.01, 28.45], [5.89, 8.14, 28.45], [5.26, 11.03, 28.18], [1.83, 2.27, 28.17], [0.45, 10.0, 27.39], [3.88, 9.14, 27.38], [1.98, 0.38, 26.3], [5.43, 1.15, 26.31], [4.02, 10.97, 25.5], [0.56, 8.13, 25.51], [6.84, 11.02, 25.15], [3.44, 2.22, 25.26], [2.02, 9.91, 24.42], [5.43, 9.15, 24.37], [3.46, 0.26, 23.3], [0.04, 1.1, 23.31], [5.49, 10.98, 22.45], [2.16, 8.21, 22.61], [1.45, 11.05, 22.33], [4.82, 2.13, 22.64], [3.46, 9.97, 21.35], [0.13, 9.32, 21.28], [5.84, 6.18, 31.96], [2.41, 7.11, 31.96], [1.06, 5.2, 31.25], [4.49, 2.24, 31.24], [3.81, 5.27, 30.95], [0.38, 8.02, 30.95], [5.86, 4.11, 30.4], [2.43, 3.32, 30.4], [0.39, 6.23, 29.2], [3.83, 7.07, 29.2], [2.46, 5.15, 28.45], [5.89, 2.29, 28.45], [5.26, 5.17, 28.18], [1.83, 8.12, 28.17], [0.45, 4.15, 27.39], [3.88, 3.29, 27.38], [1.97, 6.27, 26.33], [5.4, 7.08, 26.32], [4.0, 5.21, 25.54], [0.6, 2.25, 25.49], [6.84, 5.25, 25.29], [3.4, 8.08, 25.25], [2.02, 4.15, 24.48], [5.46, 3.39, 24.59], [3.55, 6.29, 23.31], [0.11, 7.09, 23.26], [5.6, 5.11, 22.72], [2.05, 2.25, 22.79], [1.56, 5.15, 22.32], [4.96, 8.16, 22.24], [3.58, 3.89, 21.59], [0.02, 3.29, 21.7]], "largest_force_eV_per_A": 0.02}, "run_times": ["structure search with the learned potential PET-MAD and D3 (136 atoms): 311 s on 16 vCPUs (AMD EPYC).", "r²SCAN+rVV10 relaxation of a slab in our DFT code, 5 runs (64 to 136 atoms): 58 to 235 s each on 16 vCPUs (AMD EPYC, Intel Xeon).", "r²SCAN+rVV10 single point of a slab in our DFT code, 5 runs (64 to 136 atoms): 94 to 607 s each on 16 vCPUs (AMD EPYC, Intel Xeon)."]}